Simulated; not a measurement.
{"step": "IrCl(CO)3* → IrCl(CO)2* + CO*", "covered_by": "Ir*, 30 in the cell, or 19.1 a nm²", "face": "IrSi(011)", "about": "Part of a network of reactions for the thermal atomic layer deposition of IrSi on itself. The slab was cut from the crystal at rev-vdW-DF2's lattice (a = 5.556, b = 3.295, c = 6.265 Å), and is 7.4 Å thick, with its lowest 50% of atoms held and Si outermost. In rev-vdW-DF2 it had the lowest surface energy, by only 1 to 3%, of 38 endings of 9 low-index faces that aren't polar, each in its smallest cell, at chemical potentials midway between those of the film's equilibria with its two neighbouring solids. In rev-vdW-DF2's tests of this slab with Cl, CO and an adatom, a finer k-mesh than the energies' moved an energy of adsorption by up to 0.03 eV (1.6%), and more held layers by 0.07 eV (4.1%), where the percentages are of those energies' mean size.", "method": "Plane-wave PAW DFT in our DFT code. rev-vdW-DF2 made the structures and vibrations, from starts that learned potentials proposed, and r²SCAN+rVV10, optB88-vdW and RPBE are single points on those structures. optB88-vdW is close kin to rev-vdW-DF2, so their agreement shows little. RPBE has no dispersion, so it binds large fragments too weakly, to the slab and to each other. A star marks what is adsorbed. Energies are electronic, with no zero-point energy unless they say so. PET-MAD ran with D3 dispersion. The slab is Ir48Si48, with its lowest 48 atoms held, in a cell of 1.57 nm² by 27.5 Å, with a dipole correction. Its k-mesh is 2×2 shifted for structures and 2×2 shifted for energies, which are extrapolated from a Gaussian smearing of 0.2 eV. Each energy had a search for lower electronic states. rev-vdW-DF2's also tested for a magnet, and the other methods have spin only where it found one. In a bond or a structure the slab's atoms are marked (s) and the layer's (l), and z is from the slab's highest atom under the layer alone. Atoms count as bonded within 1.22 times the sum of their covalent radii plus 0.1 Å, and hollows of different stacking aren't told apart. Wavenumbers are with the slab held still, so by the reduced mass the stretch of a bond to one of its atoms is too low, by up to about half where that atom is much the lighter. The layer is held still too, so the stretch of a heavy atom's bond to one of its light atoms can be several times too low. The layer serves as the surface. Its atoms stay near their places in the lowest arrangement found in which all touch the slab, and none of the slab's moves by over about 1.8 Å. Each energy is taken against that layer alone. Whatever the equation names is added to the whole layer. Whether such a layer would form, or last at a process's temperature, isn't tested here. Each reactant and product is at its lowest found, in a cell of its own with the whole layer.", "the_layer_alone_in_rev-vdW-DF2": {"copies_by_their_bonds": {"Ir to 1 Si": 10, "Ir to 1 Ir and 2 Si": 6, "no bond to the slab": 4, "Ir to 1 Ir": 2, "Ir to 1 Ir and 1 Si": 2, "Ir to 2 Ir and 1 Si": 2, "Ir to 4 Ir and 2 Si": 2, "Ir to 4 Ir and 3 Si": 2}, "contacts_of_bonding_length_between_copies": {"Ir–Ir": 92}}, "search": "The learned potential PET-MAD began 18 scans and 40 guesses with the bonds half made, and refined the lowest. DFT tried 3 of its lowest paths, and a lower one may exist. Moves between sites are taken to be faster than the step.", "known_errors": ["Against 15 barriers of small molecules on Ru, Rh, Ir and NiAl, derived from measurements (three are those of functionals that match molecular beams, one of them RPBE), the mean absolute error was 0.41 eV (46% of the mean size) in rev-vdW-DF2, 0.50 (55%) in r²SCAN+rVV10, 0.35 (39%) in optB88-vdW and 0.16 (18%) in RPBE. On average rev-vdW-DF2 put the 7 from the gas 0.56 eV (77%) too low, the 5 splittings on the surface 0.29 eV (31%) too low and the 3 recombinations 0.28 eV (22%) too high. In rev-vdW-DF2, 29 differences between them of over 0.2 eV (0.87 on average) were 58% off, and 86% had the right sign. So rev-vdW-DF2 missed our pass mark (0.2 eV and 25%, with differences under 50% off and 85% right in sign). RPBE met it. Trends between faces are barely tested. No measured case had a halogen, a precursor or a large ligand, or was on Mo or a silicide.", "In all 26 whole reactions that were checked against tabulated enthalpies (of metal halides, carbonyls and RuO₄), all four methods put the way from the gaseous precursor to the film too far uphill, by a mean 1.6 to 1.9 eV a molecule (47% to 57% of the mean size). Their spread doesn't show this error, and how it's shared among the steps is unknown.", "That check is of clean faces. Among spectators only two values were checked, water's binding among O on Ru and CO's barrier to burning among O on Rh (with 0.44 of a layer, against the measured 0.5), and the mean absolute error was 0.18 eV (20% of the mean size) in rev-vdW-DF2, 0.33 (37%) in r²SCAN+rVV10, 0.18 (21%) in optB88-vdW and 0.27 (30%) in RPBE. These are too few for a pass.", "A lower arrangement may exist. A fragment that is no step's reactant has seldom had such a start.", "Of 161 random states and tops on covered faces, a search twice as long from another seed found one lower by over 0.1 eV for 29 (18%), by 1.12 eV at most, and only a higher one for 25. It found one for 1 of the 2 that had none.", "In 14 random cases with no spin in the narrower cells, VASP's r²SCAN+rVV10 gave the saddles' heights over their two ends within 0.008 eV of this program's on average (1.0% of their mean size), and 0.04 eV at worst."], "outcome": "The top is a saddle that was converged on DFT's forces, with a negative curvature along its mode. DFT relaxations from its two sides gave the structures before and after it. Those could stop at 0.05 eV/Å, so either may be a shelf and no true minimum.", "top_above_the_reactants_eV": {"covered": {"rev-vdW-DF2": 0.05, "r²SCAN+rVV10": -0.01, "optB88-vdW": 0.06, "RPBE": 0.04, "range": "0.07 eV, of values near zero (0.07 eV without RPBE)"}}, "top_above_the_free_molecule_eV": {"covered": {"rev-vdW-DF2": -3.53, "r²SCAN+rVV10": -3.9, "optB88-vdW": -3.46, "RPBE": -1.92, "range": "1.98 eV, 62% of their mean size (0.44 eV without RPBE)", "signs": "agree"}, "clean": {"rev-vdW-DF2": -2.91, "r²SCAN+rVV10": -3.42, "optB88-vdW": -2.82, "RPBE": -1.56}}, "rise_of_the_top_from_the_clean_face_eV": {"rev-vdW-DF2": -0.62, "r²SCAN+rVV10": -0.48, "optB88-vdW": -0.63, "RPBE": -0.36, "range": "0.27 eV, 52% of their mean size (0.15 eV without RPBE)", "signs": "agree"}, "rates": {"about": "By transition-state theory, at kT/h over the highest in free energy of the top and the two sides, with no tunnelling, diffusion or count of equivalent paths. Where two fragments meet, a constant is per site, and is to be multiplied by both coverages. The adsorbate's atoms vibrate harmonically on a rigid slab, with imaginary modes and those under 50 cm⁻¹ raised to that, which understates the entropy of what is loosely bound. They leave out the layer's own vibrations and the entropy of its arrangements. The products apart have no energy here, so no rise to them is counted.", "°C": [200, 300, 400], "forward": {"rev-vdW-DF2_zero_point_change_to_the_top_eV": -0.01, "rev-vdW-DF2_prefactor_over_the_top_at_300_°C_per_s": "3.7e+12", "log10_rate_constant_per_s": {"rev-vdW-DF2": [12.2, 12.3, 12.3], "r²SCAN+rVV10": [12.7, 12.7, 12.7], "optB88-vdW": [12.0, 12.1, 12.2], "RPBE": [12.3, 12.3, 12.4], "range": [0.7, 0.6, 0.5], "range_without_RPBE": [0.7, 0.6, 0.5]}}, "from_the_gas": {"about": "Of an ideal gas that is trapped at every collision, and then either leaves or takes this step, on 15 sites a nm².", "collisions_per_site_and_s_at_10_Pa": [4600.0, 4200.0, 3800.0], "log10_chance_per_collision": {"rev-vdW-DF2": [0.0, 0.0, 0.0], "r²SCAN+rVV10": [0.0, 0.0, 0.0], "optB88-vdW": [0.0, 0.0, 0.0], "RPBE": [0.0, 0.0, 0.0], "range": [0.0, 0.0, 0.0], "range_without_RPBE": [0.0, 0.0, 0.0]}}}, "in_rev-vdW-DF2": {"apart": {"IrCl(CO)3*": "Ir to 4 Ir; C to 1 Ir (×2); Cl to 1 Ir"}, "along_the_path": {"before": {"eV_against_the_top_on_the_structures_mesh": -0.05, "parting_Ir1–C4_Å": 2.07, "bonded": "Ir to 4 Ir; C to 1 Ir (×2); Cl to 1 Ir"}, "top": {"eV_against_the_top_on_the_structures_mesh": 0.0, "parting_Ir1–C4_Å": 2.38, "bonded": "Ir to 4 Ir; C to 1 Ir (×2); Cl to 1 Ir"}, "after": {"eV_against_the_top_on_the_structures_mesh": -0.31, "parting_Ir1–C4_Å": 3.27, "bonded": "Ir to 4 Ir; C to 1 Ir (×2); Cl to 1 Ir"}}, "at_the_top": {"bonds_to_the_slab_Å": {"Ir1–Ir(l)": [2.67, 2.69, 2.85, 2.99], "C2–Ir(l)": [2.05], "C4–Ir(l)": [1.87], "Cl8–Ir(l)": [2.32]}, "own_bonds_Å": {"Ir1–C2": 2.06, "C2–O3": 1.18, "Ir1–C4": 2.38, "C4–O5": 1.17, "Ir1–C6": 1.88, "C6–O7": 1.15, "Ir1–Cl8": 2.44}, "bader_charge_e": -0.35, "bader_charges_e": {"Ir1": 0.47, "C2": 0.82, "O3": -1.06, "C4": 0.89, "O5": -1.08, "C6": 0.99, "O7": -1.08, "Cl8": -0.31}, "work_function_eV": {"the_layer_alone": 5.57, "with_it": 5.83}, "wavenumbers_cm-1": "111i 39 46 55 65 73 94 107 134 220 230 258 290 356 401 427 443 477 489 499 545 1798 1883 2027", "structure_Å": "Ir1 0.00 0.00 4.02; C2 0.77 1.88 4.33; O3 1.18 2.45 5.28; C4 -2.12 1.06 3.89; O5 -2.76 1.45 4.80; C6 -0.63 -0.35 5.75; O7 -1.03 -0.61 6.81; Cl8 2.09 -1.10 4.62; Ir(l) 0.37 2.50 2.42; Ir(l) 0.72 -0.17 1.44; Ir(l) -1.74 0.74 2.10; Ir(l) -1.20 -1.92 2.28; Ir(l) 2.96 -1.24 2.47"}}, "doubts": ["Some of these results are doubtful; see the notes after them."], "notes_on_the_results": {"doubts": ["In rev-vdW-DF2 1 of 5 starts of IrCl(CO)3* didn't stay as they were. The lowest of those became IrCl(CO)2* + CO*, 0.08 eV below the given state, which may be short-lived.", "On PET-MAD 79 of 112 starts of IrCl(CO)3* broke up, so it may split as it lands. Its state is only the lowest that stayed whole."]}, "run_times": ["a search for a fragment's layers with the learned potential PET-MAD (132 atoms): 4,849 s on 16 vCPUs (AMD EPYC).", "anneals by molecular dynamics, and relaxations with a learned potential, and not DFT (126 atoms): 136 s on one shared H100.", "relaxations with a learned potential, and not DFT (126 atoms): 2 s on one shared H100.", "rev-vdW-DF2 relaxation of a slab in our DFT code, 5 runs (126 atoms): 438 to 928 s each on 16 vCPUs (AMD EPYC, Intel Xeon).", "rev-vdW-DF2 single point on a slab in our DFT code, with a search for lower electronic states, 4 runs (126 to 134 atoms): 56 to 1,202 s each on 16 vCPUs (AMD EPYC, Intel Xeon).", "a search for a fragment's poses with the learned potential PET-MAD (134 atoms): 2,539 s on 16 vCPUs (AMD EPYC).", "a search for a step's saddles with the learned potential PET-MAD (134 atoms): 2,013 s on 16 vCPUs (Intel Xeon).", "rev-vdW-DF2 search for a saddle and its ends in our DFT code, with the learned potential PET-MAD choosing the steps (134 atoms): 1,647 s on 16 vCPUs (AMD EPYC).", "r²SCAN+rVV10 single point on a slab in our DFT code, with a search for lower electronic states, 2 runs (126 to 134 atoms): 240 to 259 s each on 16 vCPUs (AMD EPYC).", "optB88-vdW single point on a slab in our DFT code, with a search for lower electronic states, 2 runs (126 to 134 atoms): 52 to 91 s each on 16 vCPUs (AMD EPYC).", "RPBE single point on a slab in our DFT code, with a search for lower electronic states, 2 runs (126 to 134 atoms): 71 to 150 s each on 16 vCPUs (Intel Xeon).", "rev-vdW-DF2 force constants of an adsorbate by finite differences in our DFT code, 2 runs (134 atoms): 826 to 1,676 s each on 16 vCPUs (AMD EPYC, Intel Xeon)."]}